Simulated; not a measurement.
{"formula": "CsNdHgSe3", "space_group": "Cmcm", "property": "band gap", "method": {"name": "HSE06, without phonons or spin–orbit coupling, but for the values that name the coupling", "program": "our DFT code", "known_error": "In our tests on six semiconductors with 4f electrons in the core, HSE06's gap was narrower than the measured one, mostly an edge of absorption, by 0.35 eV on average and by up to 0.6."}, "notes": ["Real 4f levels can lie within the gap, and absorb light below it.", "The remaining notes are on the crystal's structure and ground state.", "Nd is calculated as trivalent, with its 4f electrons held in the core, so their moment and levels are left out. Its PAW file is pslibrary's, regenerated with an added f projector that was set by agreement with VASP.", "The ground state's values with spin–orbit coupling are our DFT code's without it, plus the changes that VASP finds in r²SCAN, since our DFT code can't add it with our PAW files that hold 4f electrons in the core."], "caution": "The crystal's structure or ground state is in some doubt; see the notes after the results.", "structure": {"cell": {"a": 4.34, "b": 15.773, "c": 11.267}, "sites": [["Cs", "4c", 0, 0.2567, 0.25], ["Nd", "4a", 0, 0, 0], ["Hg", "4c", 0, 0.5461, 0.25], ["Se", "4c", 0, 0.9381, 0.25], ["Se", "8f", 0, 0.3742, 0.5471]], "relaxed_in": "r²SCAN+rVV10", "starting_structure": "a measured one from the Crystallography Open Database"}, "values": {"band_gap_eV": 2.27, "gap_type": "direct", "valence_top_at": "Γ", "conduction_bottom_at": "Γ", "least_direct_gap_eV": 2.27, "band_gap_with_spin_orbit_eV": 2.16, "least_direct_gap_with_spin_orbit_eV": 2.16}, "ground_state": {"method": "r²SCAN+rVV10", "program": "our DFT code", "energy_above_hull_meV_per_atom": 0, "band_gap_eV": 1.74, "band_gap_with_spin_orbit_eV": 1.63, "magnetic_order_without_4f_moments": "none"}, "notes_on_the_results": {"notes": ["The gap with spin–orbit coupling is HSE06's, less the 0.11 eV that the coupling takes from the gap in VASP's r²SCAN on this structure. That is only an estimate, and may be too wide, since VASP's band edges weren't searched for. The least direct gap with it is estimated in the same way. The coupling can't be added in our DFT code, since our PAW files with 4f electrons in the core are only scalar-relativistic.", "The remaining notes are on the crystal's structure and ground state.", "The ground state's band edges weren't searched for again with spin–orbit coupling, so its gap with that may be too wide."]}, "run_times": {"this_property": ["Our DFT code, HSE06 single point with band energies (12 atoms, 24 k-points, bands at 2 k-points): 2.4 min on 16 vCPUs (AMD EPYC)."]}}